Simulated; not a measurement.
{"formula": "Rb(O2)4", "space_group": "C2/m", "property": "magnetic moments under pressure", "method": {"name": "r²SCAN+rVV10, from cells of slightly less and more volume with the shape and atoms relaxed, at 0 K", "program": "dft", "known_error": "In our tests of r²SCAN on three strongly magnetic metals, the net moment's fall with pressure was within 12% of the measured one in two of them, but three times too small in YFe₂, and in 29 crystals whose d ln m/d ln V was 1 or more, another meta-GGA found no magnetic order in half, and typically differed by a factor of two in the rest."}, "notes": ["The remaining notes are on the crystal's structure and ground state.", "r²SCAN+rVV10 can give a metal moments that are too large, or that the real one lacks, and can choose the wrong order."], "caution": "The crystal's structure or ground state is in some doubt; see the notes after the results.", "values": {"log_moment_slope_with_log_volume": 0.28, "hydrostatic_bulk_modulus_GPa": 14.4}, "structure": {"cell": {"a": 9.601, "b": 5.347, "c": 6.585, "beta": 126.77}, "sites": [["Rb", "2a", 0, 0, 0], ["O", "4i", 0.2784, 0, 0.9375], ["O", "4i", 0.3163, 0, 0.7866], ["O", "8j", 0.0281, 0.2573, 0.4381]], "relaxed_in": "r²SCAN+rVV10", "starting_structure": "a guess, made by putting other elements into another crystal's structure, and relaxing or resizing it with learned potentials"}, "ground_state": {"method": "r²SCAN+rVV10", "program": "dft", "energy_above_hull_meV_per_atom": 0, "magnetic_order": "ferrimagnetic"}, "notes_on_the_results": {"notes": ["With 2% less and more volume (steps of 0.02 in ln V), and the shape and atoms relaxed, in the same magnetic order, the pressure changes by +0.31 and −0.27 GPa, which is a bulk modulus of 14.4 GPa. Each 1% of volume changes a by 0.33%, b by 0.21% and c by 0.26%, and the angles too.", "The integral of the spin density's size, which is 0.75 μB per atom, changes by −0.59% when squeezed and by +0.55% when stretched, so d ln m/d ln V is 0.28. The net moment doesn't change.", "The remaining notes are on the crystal's structure and ground state.", "The crystal's relaxation began in space group Cm with 9 atoms in the primitive cell, and ended within 0.03 Å of the higher symmetry of space group C2/m.", "The crystal's strongest bonds, judged by their lengths, formed chains before its relaxation, and now form a three-dimensional network.", "In its magnetic order, a distortion shifts atoms by up to 0.08 Å, which is averaged out in the structure that is given.", "The crystal's O₂ or O₃ groups have unpaired electrons, which r²SCAN+rVV10 spreads into a band. The superoxides of K, Rb and Cs are really insulators (Kováčik et al., 2012, arXiv:1206.1423), and this crystal may well be one too."]}, "run_times": {"this_property": ["r²SCAN+rVV10 relaxation in a fixed cell, 9 runs (9 atoms, 648 k-points, spin-polarised): from 56 s (4 steps) to 3.7 min (6 steps) on 16 vCPUs, summing to 20 min."]}}